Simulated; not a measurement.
{"formula": "LaSc3(BO3)4", "space_group": "C2/c", "property": "surface energy and band edges", "of": {"face": "(0 0 1)", "terminations": ["2 O, with Sc at 0.49 Å beneath it as cut", "O, with O at 0.69 Å and B at 0.92 Å beneath it as cut"]}, "method": {"name": "r²SCAN on a slab, with HSE06 for the band edges that are marked so", "program": "dft", "known_error": "In our tests on ten faces, ionisation energies were on average 0.4 eV off in HSE06 and 0.8 in r²SCAN, and up to 1.1 and 1.7 too low (MgO), and seven faces' affinities 0.3 and 0.4 eV off on average, and up to 0.9 and 1.2; the surface energy is untested."}, "notes": ["The band edges are the crystal's own, and leave out the face's states in the gap, which either side may hold.", "The cut breaks 7.8 Sc–O (2.04 to 2.14 Å) and 2.6 La–O (2.50 Å) bonds per nm², for the two new faces together.", "The slab's two sides differ, so its energy and stress are their means, and any pair of numbers is in the order of the terminations.", "The slab is bare and stoichiometric. A learned potential (PET-OMat) chose its cut and starting positions, from which r²SCAN relaxed it, with its middle held. A reconstruction may have been missed.", "The remaining notes are on the crystal's structure and ground state.", "The gap in r²SCAN is typically 20 to 30% too narrow, by our tests."], "caution": "Some of these results are doubtful; see the notes after them.", "values": {"mean_surface_energy_J_per_m2": 0.92, "ionisation_energy_eV": [7.1, 7.07], "electron_affinity_eV": [2.12, 2.09], "ionisation_energy_hse06_eV": [7.91, 7.9], "electron_affinity_hse06_eV": [1.47, 1.46], "filled_surface_states_above_valence_top_eV": 0.71, "mean_tensile_surface_stress_averaged_over_directions_N_per_m": 1.3, "outer_atoms_move_out_from_slab_middle_A": [{"O": -0.1}, {"O": -0.09}]}, "structure": {"cell": {"a": 7.732, "b": 9.886, "c": 12.071, "beta": 105.33}, "sites": [["La", "4e", 0, 0.0372, 0.25], ["Sc", "4e", 0, 0.575, 0.25], ["Sc", "8f", 0.0487, 0.2509, 0.5258], ["B", "8f", 0.2014, 0.3056, 0.2258], ["B", "8f", 0.246, 0.025, 0.0002], ["O", "8f", 0.0684, 0.24, 0.1468], ["O", "8f", 0.0994, 0.0922, 0.9334], ["O", "8f", 0.11, 0.4062, 0.9313], ["O", "8f", 0.1634, 0.2716, 0.7061], ["O", "8f", 0.2025, 0.4428, 0.2417], ["O", "8f", 0.245, 0.1145, 0.4934]], "relaxed_in": "r²SCAN", "starting_structure": "a measured one from the Crystallography Open Database", "slab": {"atoms": 80, "thickness_A": 23.3, "surface_cell": {"a": 6.28, "b": 6.28, "gamma": 103.9}}}, "ground_state": {"method": "r²SCAN", "program": "dft", "energy_above_hull_meV_per_atom": 0, "magnetic_order": "none"}, "notes_on_the_results": {"notes": ["The surface stress isn't converged with thickness: a thinner slab gives 1.5 N/m."]}, "run_times": {"this_property": ["The learned potential PET-OMat, first guess at the structure, which DFT may not use (40 atoms): 9 s on 4 vCPUs (Intel Xeon).", "The learned potential PET-OMat, screening and relaxations of candidate slabs, 4 runs: from 8 s (at most 128 atoms) to 18 min (at most 128 atoms, 13 faces) on 16 vCPUs (AMD EPYC), summing to 27 min.", "r²SCAN relaxation in a fixed cell, 8 runs (cell with vacuum): from 22 s (40 atoms, 9 k-points, 6 steps) to 1.7 min (240 atoms, 2 k-points, 8 steps) on 16 vCPUs (AMD EPYC), summing to 7.3 min.", "r²SCAN single point, 15 runs: from 12 s (80 atoms, 2 k-points, cell with vacuum) to 2.5 min (240 atoms, 6 k-points, cell with vacuum) on 16 vCPUs (AMD EPYC), summing to 9.7 min.", "r²SCAN single point (40 atoms, 4 k-points, cell with vacuum): 17 s on 4 vCPUs (AMD EPYC).", "r²SCAN single point with band energies, 4 runs (cell with vacuum): from 64 s (80 atoms, 16 k-points, bands at 20 k-points) to 5.9 min (240 atoms, 6 k-points, bands at 12 k-points) on 16 vCPUs (AMD EPYC), summing to 11 min.", "r²SCAN single point with band energies, 2 runs (40 atoms, bands at 1 k-point): 13 s (12 k-points) and 14 s (18 k-points) on 4 vCPUs (AMD EPYC).", "HSE06 single point with band energies (40 atoms, 12 k-points, bands at 1 k-point): 19 s on 16 vCPUs (AMD EPYC).", "HSE06 single point, 4 runs (cell with vacuum): from 24 s (40 atoms, 4 k-points) to 3.9 min (160 atoms, 2 k-points) on 16 vCPUs (AMD EPYC), summing to 5.8 min.", "Together these used 16 vCPU-hours.", "These runs were for 4 cuts of its faces together."]}}